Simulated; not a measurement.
{"film": "amorphous HfSiO₄", "guest": "V", "charge": "+2", "method": "Plane-wave PAW DFT in our DFT code, at Γ, in fixed periodic cells with one added atom of the guest. Many starts were proposed by a learned potential, and r²SCAN found every structure here, with a cutoff of 330 eV, coarse grids and a held total spin. Energies are single points at those structures, with a free spin and the program's search for lower electronic states, in r²SCAN, r²SCAN+rVV10 and PBEsol at 570 eV, and in HSE06 and DD-PBE0 at 510 eV. (The cutoffs are smooth, and the program's warnings quote their upper ends, 10% higher.) Another method may prefer another site, spin or path than r²SCAN's. DD-PBE0 is PBE0 with 1/ε∞ of exact exchange, here 0.33. A full shell with a wide gap was tested for a magnetic state only in r²SCAN. There is no spin–orbit coupling, and no thermal or zero-point term. A cell's highest filled and lowest empty Kohn–Sham levels are given where they lie at the guest, shifted for its images, which can put them outside the gap.", "cells": "The film is modelled by 6 periodic cells, with no surface, which were chosen from 8 for a low energy, a wide gap and few dangling bonds. First the learned potential PET-MAD-S 1.6 quenched them from the melt at a median rate of about 70 K/ps, with springs to keep hot anions from pairing. r²SCAN, in an earlier build of our DFT code, then aged each by keeping whichever of over 100 local disturbances lowered it, and r²SCAN+rVV10 relaxed it to zero stress. This record uses 3 of them.", "check_against_measurements": "This film and charge haven't been checked. In the method's main check, which it missed, singly charged ions' barriers in SiO₂ and As₂Se₃ were about a quarter too low. Six looser comparisons were from 56% too low to 31% too high, and four disputed or doubtful measurements were missed by factors of 2 to 9.", "known_errors": "Cells' barriers scatter by a median 21% of their mean. A missed chain leaves a barrier too high, and a missed site too low. Searched twice as hard from another seed, 11 barriers under 2.8 eV moved by a mean of 7% (37% at worst). Higher ones are usually too high: 11 moved by a mean of 12% (39% at worst), mostly downwards. The RPA, at r²SCAN's structures, differed from 113 full shells' barriers by a mean of 4%, and VASP's r²SCAN from 14 barriers by 1%. In cells four times as large, 9 barriers at charge +1 moved by a mean of 1.4%, and 3 other saddles weren't found again. Real films have rarer and deeper traps, and other defects, than a few small cells do.", "film_alone": {"atoms_in_a_cell": {"Hf": 18, "O": 72, "Si": 18}, "density_g_per_cm3": 5.52, "r²SCAN_permittivity_at_Γ_as_a_median_of_three_cells": {"static": 8.7, "optical": 3.03}, "gap_at_Γ_eV": {"r²SCAN": 4.81, "r²SCAN+rVV10": 4.77, "PBEsol": 4.25, "HSE06": 5.96, "DD-PBE0": 7.52}}, "definitions": "A cell's barrier is the highest top on the lowest chain of hops found that takes the guest from its lowest site to a site at least 10 Å away, and counts from the lowest site. The search, in r²SCAN, pulled the guest from the low sites in many directions, ran elastic bands between some of them, converged the saddles that mattered, and relaxed to both sides of each. The other methods were run only at the first site and r²SCAN's one or two highest tops, so they can miss their own highest. It's that atom's own barrier, with no field and no other defect. The charge is the whole cell's, and the barrier has no correction for its images. The film's strain energy is that of its atoms as they stand, with the guest taken away, over the untouched film. Its lasting change compares the last site with the first, each emptied and relaxed. Two of the film's atoms count as bonded up to 0.33 Å over their covalent radii's sum, unless both are Si, Ge, B or P and they share two or more N, O or C neighbours. A bond is listed as broken or made only if their distance also changes by over 0.5 Å, and a metal's contacts with metals, Si or Ge aren't listed.", "this_charge's_mean_energy_over_the_stablest_at_mid-gap_eV": {"r²SCAN": 0.0, "HSE06": 0.0}, "mean_barrier_eV": {"r²SCAN": 1.99, "r²SCAN+rVV10": 2.01, "PBEsol": 1.91, "HSE06": 1.92, "DD-PBE0": 1.94}, "methods_spread_percent_of_r²SCAN's": 5, "methods_agree_on_the_cells'_order": true, "rates": {"about": "log₁₀ of the rate a second of such a move, from each method's mean barrier, with an assumed prefactor of 10¹³ a second, no field, and the film and the charge unchanged. An error of 0.2 eV is 1.5 powers of ten at 400 °C.", "100 °C": {"r²SCAN": -13.9, "r²SCAN+rVV10": -14.1, "PBEsol": -12.8, "HSE06": -12.9, "DD-PBE0": -13.2, "r²SCAN's_slowest_and_fastest_cells": [-18.2, -6.9]}, "400 °C": {"r²SCAN": -1.9, "r²SCAN+rVV10": -2.0, "PBEsol": -1.3, "HSE06": -1.4, "DD-PBE0": -1.5, "r²SCAN's_slowest_and_fastest_cells": [-4.3, 2.0]}}, "by_cell": {"cell 1": {"search": "8 paths that a learned potential proposed, 206 pulls and 13 bands met 115 sites and 33 converged saddles, in 7,922 force calls, of which the last 3,865 gained little or nothing.", "barrier_eV": {"r²SCAN": 2.31, "r²SCAN+rVV10": 2.34, "PBEsol": 2.09, "HSE06": 2.18, "DD-PBE0": 2.2}, "r²SCAN": {"lowest_site": {"film's_bonds_changed": {"broken": {"Hf–O": 1}, "made": {"Hf–O": 2}}, "neighbours_Å": "O 2.03, O 2.15, O 2.21, O 2.25", "guest's_Bader_charge_e": 1.57, "cell's_moment_μB": 3.0, "guest's_Hirshfeld_moment_μB": 2.75, "highest_filled_level": {"over_the_film's_valence_edge_eV": 1.51, "share_on_the_guest": 0.86}, "lowest_empty_level": {"over_the_film's_valence_edge_eV": 3.9, "share_on_the_guest": 0.69}, "film's_strain_energy_eV": 1.92, "atoms_within_3.6_Å_of_the_guest_xyz": "O 1.67 -1.10 -0.33; O 0.59 1.96 -0.67; O 0.05 0.56 2.14; O -0.47 -0.49 -2.14; O -0.02 -2.54 1.44; O -2.67 0.56 -1.33; Si -1.68 0.55 -2.60; O -2.90 -1.26 0.49; Si 3.04 -0.38 -1.06; Si -0.95 1.90 2.49; Si 0.11 3.35 0.05; O 2.53 0.77 -2.12; Si 1.32 0.07 3.14; O -0.28 3.06 1.59; Hf 1.94 -2.70 1.01; O -1.01 1.99 -2.71; O 2.26 -1.12 2.47; O -2.47 1.67 2.00"}, "highest_top": {"distance_from_the_lowest_site_Å": 6.5, "film's_bonds_changed_since_then": {"broken": {"Hf–O": 2}, "made": {"Hf–O": 1, "Si–O": 1}}, "neighbours_Å": "O 2.06, O 2.08, O 2.17", "guest's_Bader_charge_e": 1.6, "cell's_moment_μB": 3.0, "guest's_Hirshfeld_moment_μB": 2.8, "highest_filled_level": {"over_the_film's_valence_edge_eV": 0.1, "share_on_the_guest": 0.86}, "lowest_empty_level": {"over_the_film's_valence_edge_eV": 1.81, "share_on_the_guest": 0.89}, "film's_strain_energy_eV": 1.93, "atoms_within_3.6_Å_of_the_guest_xyz": "O -1.96 -0.49 0.39; O 0.42 1.17 -1.67; O 2.10 -0.05 -0.53; Si 1.81 0.32 -2.15; O -1.23 0.57 2.56; Si -2.20 -0.80 2.13; Si 2.91 -1.18 0.38; O -0.33 -3.16 0.38; Si -0.80 1.85 -2.57; O 2.20 -2.54 -0.06; O 1.28 -0.91 -3.00; O 2.65 -0.91 1.93; O -1.95 0.75 -2.78; Si -3.14 -1.54 -0.17"}, "hops": [{"top_eV": 1.02, "top_is": "the highest point of a pull or a band, as no saddle converged", "neighbours_at_the_top_Å": "O 2.02, O 2.04, O 2.06, O 2.32, O 2.37", "next_site_eV": 0.02, "neighbours_there_Å": "O 2.12, O 2.13, O 2.17, O 2.23, O 2.31, O 2.33", "guest_moves_Å": 2.8, "film's_largest_move_Å": 0.9, "lesser_sites_passed": 2}, {"top_eV": 1.13, "neighbours_at_the_top_Å": "O 2.03, O 2.15, O 2.15, O 2.26, O 2.27, Si 2.44", "next_site_eV": 0.09, "neighbours_there_Å": "O 2.09, O 2.14, O 2.19, O 2.23, O 2.47, O 2.65", "guest_moves_Å": 4.3, "film's_largest_move_Å": 0.5, "lesser_sites_passed": 5}, {"top_eV": 2.31, "neighbours_at_the_top_Å": "O 2.06, O 2.08, O 2.17", "next_site_eV": 0.56, "neighbours_there_Å": "O 2.04, O 2.08, O 2.13, O 2.18, O 2.28", "guest_moves_Å": 9.8, "film's_largest_move_Å": 1.0, "lesser_sites_passed": 9}, {"top_eV": 1.84, "neighbours_at_the_top_Å": "O 2.04, O 2.09, O 2.12, O 2.20, O 2.60, O 2.73", "next_site_eV": 0.74, "neighbours_there_Å": "O 2.05, O 2.09, O 2.10, O 2.14, O 2.34", "guest_moves_Å": 2.5, "film's_largest_move_Å": 1.0, "lesser_sites_passed": 2}, {"top_eV": 1.44, "neighbours_at_the_top_Å": "O 2.06, O 2.09, O 2.10, O 2.22, O 2.50", "next_site_eV": 0.09, "neighbours_there_Å": "O 2.13, O 2.14, O 2.22, O 2.23, O 2.37, O 2.55", "guest_moves_Å": 2.4, "film's_largest_move_Å": 0.8, "lesser_sites_passed": 1}, {"top_eV": 0.71, "neighbours_at_the_top_Å": "O 2.06, O 2.07, O 2.18, O 2.24", "next_site_eV": 0.49, "neighbours_there_Å": "O 2.08, O 2.10, O 2.16, O 2.23, O 2.71", "guest_moves_Å": 1.7, "film's_largest_move_Å": 0.4}], "film's_bonds_changed_at_the_end": {"broken": {"Hf–O": 3}, "made": {"Hf–O": 2}}, "lasting_change_in_the_film_eV": -0.06}}, "cell 2": {"search": "336 pulls and 15 bands met 96 sites and 31 converged saddles, in 9,965 force calls, of which the last 3,961 gained little or nothing.", "barrier_eV": {"r²SCAN": 1.47, "r²SCAN+rVV10": 1.47, "PBEsol": 1.52, "HSE06": 1.43, "DD-PBE0": 1.45}, "r²SCAN": {"lowest_site": {"film's_bonds_changed": {"broken": {"Hf–O": 1}, "made": {"Hf–O": 1}}, "neighbours_Å": "O 2.03, O 2.11, O 2.27, O 2.38, O 2.43", "guest's_Bader_charge_e": 1.55, "cell's_moment_μB": 3.0, "guest's_Hirshfeld_moment_μB": 2.71, "highest_filled_level": {"over_the_film's_valence_edge_eV": 1.83, "share_on_the_guest": 0.87}, "film's_strain_energy_eV": 2.54, "atoms_within_3.6_Å_of_the_guest_xyz": "O -0.38 -1.68 1.08; O -1.41 -0.94 -1.25; O 1.13 -1.49 -1.29; O 1.44 0.08 1.89; O -1.37 1.41 1.43; Hf -0.43 -2.76 -0.59; O -1.72 1.71 -1.60; O 2.53 1.65 0.21; Si 2.13 1.52 1.76; Hf 0.50 -1.49 2.88; Hf -2.87 0.04 -1.98; O 1.10 3.09 -1.24; Si -0.69 2.82 2.03; O 0.95 2.60 2.24; Si -2.98 1.03 1.73"}, "highest_top": {"distance_from_the_lowest_site_Å": 2.2, "film's_bonds_changed_since_then": "none", "neighbours_Å": "O 2.00, O 2.03, O 2.22, O 2.27, O 2.43, Si 2.52", "guest's_Bader_charge_e": 1.52, "cell's_moment_μB": 3.0, "guest's_Hirshfeld_moment_μB": 2.61, "highest_filled_level": {"over_the_film's_valence_edge_eV": 1.37, "share_on_the_guest": 0.81}, "lowest_empty_level": {"over_the_film's_valence_edge_eV": 3.12, "share_on_the_guest": 0.8}, "film's_strain_energy_eV": 2.47, "atoms_within_3.6_Å_of_the_guest_xyz": "O 1.61 -1.06 0.55; O 0.54 -0.46 -1.90; O -1.62 1.51 -0.14; O -1.13 0.34 1.94; O 0.58 2.13 1.01; Si -1.01 1.87 1.35; O -2.09 -0.61 -1.89; Hf -0.82 0.64 -2.73; Hf 1.87 -2.04 -1.18; O 0.17 2.27 -2.13; Si -0.42 -0.57 3.16; O 1.05 0.06 3.13; O -0.39 -2.12 2.77; Hf 2.61 -0.82 2.32"}, "hops": [{"top_eV": 1.47, "neighbours_at_the_top_Å": "O 2.00, O 2.03, O 2.22, O 2.27, O 2.43, Si 2.52", "next_site_eV": 1.04, "neighbours_there_Å": "O 2.02, O 2.08, O 2.15, O 2.23, O 2.25", "guest_moves_Å": 2.8, "film's_largest_move_Å": 0.5, "lesser_sites_passed": 1}, {"top_eV": 1.21, "top_is": "the highest point of a pull or a band, as no saddle converged", "neighbours_at_the_top_Å": "O 2.08, O 2.13, O 2.17, O 2.29, O 2.38", "next_site_eV": 0.61, "neighbours_there_Å": "O 1.96, O 2.02, O 2.08, O 2.14, O 2.25", "guest_moves_Å": 2.3, "film's_largest_move_Å": 0.7, "lesser_sites_passed": 2}, {"top_eV": 1.22, "neighbours_at_the_top_Å": "O 1.97, O 2.03, O 2.08, O 2.47, O 2.79", "next_site_eV": 0.14, "neighbours_there_Å": "O 2.11, O 2.13, O 2.14, O 2.29, O 2.34, O 2.43", "guest_moves_Å": 1.6, "film's_largest_move_Å": 0.7}, {"top_eV": 1.43, "neighbours_at_the_top_Å": "O 2.04, O 2.06, O 2.11", "next_site_eV": 1.21, "neighbours_there_Å": "O 2.19, O 2.22, O 2.25, O 2.29, O 2.36", "guest_moves_Å": 2.5, "film's_largest_move_Å": 0.7, "lesser_sites_passed": 1}, {"top_eV": 1.47, "neighbours_at_the_top_Å": "O 2.11, O 2.11, O 2.19", "next_site_eV": 0.16, "neighbours_there_Å": "O 2.02, O 2.10, O 2.16, O 2.27", "guest_moves_Å": 3.4, "film's_largest_move_Å": 1.3, "lesser_sites_passed": 1}, {"top_eV": 0.83, "neighbours_at_the_top_Å": "O 1.96, O 2.18, O 2.19, O 2.38, O 2.65", "next_site_eV": 0.74, "neighbours_there_Å": "O 1.97, O 2.17, O 2.19, O 2.28, O 2.39", "guest_moves_Å": 1.2, "film's_largest_move_Å": 0.9}], "film's_bonds_changed_at_the_end": {"broken": {"Hf–O": 2}}, "lasting_change_in_the_film_eV": 0.0}}, "cell 3": {"search": "233 pulls and 9 bands met 87 sites and 15 converged saddles, in 6,773 force calls, of which the last 4,256 gained little or nothing.", "barrier_eV": {"r²SCAN": 2.2, "r²SCAN+rVV10": 2.22, "PBEsol": 2.11, "HSE06": 2.14, "DD-PBE0": 2.18}, "r²SCAN": {"lowest_site": {"film's_bonds_changed": "none", "neighbours_Å": "O 2.09, O 2.11, O 2.14, O 2.17, O 2.39", "guest's_Bader_charge_e": 1.55, "cell's_moment_μB": 3.0, "guest's_Hirshfeld_moment_μB": 2.68, "highest_filled_level": {"over_the_film's_valence_edge_eV": 1.98, "share_on_the_guest": 0.86}, "lowest_empty_level": {"over_the_film's_valence_edge_eV": 4.08, "share_on_the_guest": 0.5}, "film's_strain_energy_eV": 2.4, "atoms_within_3.6_Å_of_the_guest_xyz": "O 0.73 -1.23 -1.53; O -1.69 -1.19 -0.41; O -0.39 1.33 -1.63; O 1.05 1.80 0.59; O 0.34 -1.68 1.66; O -2.89 0.81 0.81; Si -3.14 -0.57 0.01; Hf -0.86 -2.46 -1.84; Hf 0.08 3.13 -0.68; Hf 0.20 0.36 -3.27; O 3.03 0.23 1.34; Si 2.65 1.77 0.96; O 2.16 0.65 -2.56; O 2.68 -2.30 0.65"}, "highest_top": {"distance_from_the_lowest_site_Å": 7.5, "film's_bonds_changed_since_then": "none", "neighbours_Å": "O 1.93, O 2.08, O 2.19, O 2.77", "guest's_Bader_charge_e": 1.54, "cell's_moment_μB": 3.0, "guest's_Hirshfeld_moment_μB": 2.75, "highest_filled_level": {"over_the_film's_valence_edge_eV": 0.64, "share_on_the_guest": 0.82}, "lowest_empty_level": {"over_the_film's_valence_edge_eV": 2.34, "share_on_the_guest": 0.85}, "film's_strain_energy_eV": 2.1, "atoms_within_3.6_Å_of_the_guest_xyz": "O 1.72 -0.83 0.25; O -1.93 0.64 -0.44; O 0.35 0.34 2.14; O -0.82 0.05 -2.64; O -1.17 2.26 1.45; Si -1.05 1.09 2.57; Si -2.00 2.24 0.05; Si -2.38 0.02 -1.95; O -2.13 -0.03 2.27; Hf 2.28 -0.20 2.41; O -1.12 2.98 -1.05; Hf 1.62 -3.04 0.33; O 2.98 0.69 -1.75; O -0.25 -3.52 0.24"}, "hops": [{"top_eV": 1.41, "neighbours_at_the_top_Å": "O 1.97, O 2.08, O 2.10, O 2.20", "next_site_eV": 0.6, "neighbours_there_Å": "O 1.99, O 2.05, O 2.06, O 2.46", "guest_moves_Å": 3.5, "film's_largest_move_Å": 0.6, "lesser_sites_passed": 3}, {"top_eV": 1.09, "neighbours_at_the_top_Å": "O 1.99, O 2.09, O 2.14", "next_site_eV": 0.3, "neighbours_there_Å": "O 2.14, O 2.15, O 2.21, O 2.23, O 2.53", "guest_moves_Å": 2.2, "film's_largest_move_Å": 0.5}, {"top_eV": 1.1, "neighbours_at_the_top_Å": "O 2.08, O 2.10, O 2.12, O 2.75", "next_site_eV": 0.91, "neighbours_there_Å": "O 2.10, O 2.12, O 2.13, O 2.13, O 2.56", "guest_moves_Å": 2.0, "film's_largest_move_Å": 0.4, "lesser_sites_passed": 1}, {"top_eV": 1.69, "top_is": "the highest point of a pull or a band, as no saddle converged", "neighbours_at_the_top_Å": "O 2.09, O 2.23, O 2.28, O 2.38, O 2.50, O 2.75", "next_site_eV": 1.46, "neighbours_there_Å": "O 2.13, O 2.21, O 2.22, O 2.28, O 2.35", "guest_moves_Å": 1.3, "film's_largest_move_Å": 0.6, "lesser_sites_passed": 1}, {"top_eV": 2.2, "neighbours_at_the_top_Å": "O 1.93, O 2.08, O 2.19, O 2.77", "next_site_eV": 1.07, "neighbours_there_Å": "O 2.07, O 2.14, O 2.17, O 2.33, O 2.37", "guest_moves_Å": 2.7, "film's_largest_move_Å": 0.8}, {"top_eV": 1.82, "neighbours_at_the_top_Å": "O 1.97, O 2.19, O 2.25, O 2.61", "next_site_eV": 0.89, "neighbours_there_Å": "O 2.06, O 2.07, O 2.13, O 2.23, O 2.25, O 2.73", "guest_moves_Å": 3.0, "film's_largest_move_Å": 0.6, "lesser_sites_passed": 1}], "film's_bonds_changed_at_the_end": {"broken": {"Hf–O": 1}}, "lasting_change_in_the_film_eV": 0.0}}}, "doubts": ["Some of these results are doubtful; see the notes after them."], "notes_on_the_results": {"doubts": ["At the highest top in cell 1, the program questions the state or energy in PBEsol (changed_orbitals)."]}, "run_times": ["further relaxations at one charge, in r²SCAN at the searches' cutoff, in our DFT code, 3 runs (109 atoms): 145 to 180 s each on one H100.", "a stretch of the search for hops, in r²SCAN at the searches' cutoff, in our DFT code, 4 runs (109 atoms): 1,202 to 3,636 s each on one H100.", "searches for saddles and their ends with a learned potential, and not DFT, 2 runs (109 atoms): 139 to 162 s each on one shared H100.", "saddles from proposed paths, in r²SCAN at the searches' cutoff, in our DFT code (109 atoms): 364 s on one H100.", "bands that could complete a lower chain, in r²SCAN at the searches' cutoff, in our DFT code, 3 runs (109 atoms): 114 to 152 s each on one H100.", "single points in r²SCAN, with the search for lower states, in our DFT code, 10 runs (108 to 109 atoms): 87 to 1,030 s each on 8 vCPUs (AMD EPYC 9755).", "single points in r²SCAN, then r²SCAN+rVV10, then PBEsol, with the search for lower states, in our DFT code, 7 runs (109 atoms): 256 to 568 s each on 8 vCPUs (AMD EPYC 9755).", "single points in HSE06, then DD-PBE0, with the search for lower states, in our DFT code, 7 runs (109 atoms): 36 to 64 s each on one H100.", "relaxations of the film with the guest taken out, in r²SCAN at the searches' cutoff, in our DFT code, 3 runs (108 atoms): 278 to 515 s each on 4 vCPUs (AMD EPYC 9755)."]}